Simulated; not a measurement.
{"formula": "Sc6PtAs2", "space_group": "P-62m", "property": "relaxed structure and formation energy", "method": {"name": "r²SCAN", "program": "dft", "known_error": "On compounds other than oxides and halides in our tests, it missed measured formation enthalpies by 0.06 eV per atom and volumes by 1.6% on average. Its competing phases and elements may have used any of our builds. Put on one zero, their energies agreed within 0.13 meV per atom in nine of ten, but about one magnetic run in fifty ended in another state."}, "notes": ["A learned potential took the relaxation's first steps, and DFT finished it. No distortion of lower symmetry was looked for, except any that an order of spins or orbitals brings, so the crystal may be unstable against one.", "The values with spin–orbit coupling rest on a further run, with no atom moved and the spins started along c. All the others leave it out.", "The hull is built from a list of measured and predicted phases of these elements, in the same method. Most of those were relaxed by a learned potential and then loosely by DFT, which in a few left the potential's cell as it was.", "In our tests the cohesive energies of 22 transition metals missed by 0.4 eV per atom on average, and a compound carries its elements' errors in proportion.", "The states at the Fermi level are averaged over about 0.1 eV.", "A label such as Sc1 counts that element's sites, in the structure's order.", "The formation energy is relative to hcp Sc (ferromagnetic in r²SCAN, unlike the real metal; the moments lower that metal by about 40 meV per Sc atom), fcc Pt and black As (not its usual form).", "Our list of phases has no other structure of this formula, so none was compared.", "r²SCAN can give a metal moments that are too large, or that the real one lacks, and can choose the wrong order."], "values": {"formation_energy_eV_per_atom": -1.056, "energy_above_hull_meV_per_atom": 31, "cohesive_energy_eV_per_atom": 5.01, "band_gap_eV": 0.0, "states_at_fermi_level_per_eV_per_atom": 0.65, "unenhanced_sommerfeld_coefficient_mJ_per_K2_per_mol_of_atoms": 1.53, "density_g_per_cm3": 5.55, "volume_Å3_per_atom": 20.44, "magnetic_order": "ferromagnetic", "kind_of_order_is_decided_in_this_method": true, "net_moment_μB_per_formula_unit": 4.64, "formation_energy_with_spin_orbit_eV_per_atom": -1.057, "band_gap_with_spin_orbit_eV": 0.0, "states_at_fermi_level_with_spin_orbit_per_eV_per_atom": 0.63, "dimensions_of_bonding": 3, "is_polar": false, "nearest_neighbours_Å": {"Sc–Pt": 2.69, "Sc–As": 2.81}, "neighbours": {"Sc1": "4 As at 2.96 Å, 1 Pt at 3.03 Å and 6 Sc (2 at 3.17 and 4 at 3.28 Å)", "Sc2": "2 Pt at 2.69 Å, 2 As at 2.81 Å and 8 Sc (2 at 3.17, 2 at 3.24 and 4 at 3.28 Å)", "Pt": "9 Sc (6 at 2.69 and 3 at 3.03 Å) [tricapped trigonal prism]", "As": "9 Sc (3 at 2.81 and 6 at 2.96 Å)"}, "shortest_distances_of_other_pairs_Å": {"Pt–Pt": 3.87}, "lowest_mixture_of_other_formulas": [{"formula": "Sc7As3", "space_group": "I4/mcm", "share_of_atoms": 0.37, "formation_energy_eV_per_atom": -0.996, "structure_is_from": "the Materials Project"}, {"formula": "Sc2Pt", "space_group": "Pnma", "share_of_atoms": 0.333, "formation_energy_eV_per_atom": -1.047, "structure_is_from": "the Materials Project"}, {"formula": "Sc5As3", "space_group": "Pnma", "share_of_atoms": 0.296, "formation_energy_eV_per_atom": -1.244, "structure_is_from": "the Materials Project"}], "energy_above_that_mixture_meV_per_atom": 31}, "structure": {"cell": {"a": 7.404, "c": 3.874}, "sites": [["Sc", "3f", 0.409, 0, 0], ["Sc", "3g", 0.7472, 0, 0.5], ["Pt", "1a", 0, 0, 0], ["As", "2d", "1/3", "2/3", 0.5]], "relaxed_in": "r²SCAN", "before_relaxation": {"source": "a calculated one from the Alexandria database", "space_group": "P-62m", "cell": {"a": 7.443, "c": 3.842}, "sites": [["Sc", "3f", 0.4023, 0, 0], ["Sc", "3g", 0.7434, 0, 0.5], ["Pt", "1a", 0, 0, 0], ["As", "2d", "1/3", "2/3", 0.5]]}}, "notes_on_the_results": {"notes": ["Through its 4 As, Sc1 shares edges with 8 Sc, and corners with 16 Sc (Sc–As–Sc 69 to 139°). Through its 2 As, Sc2 shares edges with 2 Sc, and corners with 12 Sc (Sc–As–Sc 69 to 139°). That count leaves out Pt."]}, "run_times": {"relaxation_and_ground_state": ["The learned potential PET-MAD, first guess at the structure, which DFT may not use (9 atoms): 14 s on 4 vCPUs (AMD EPYC).", "r²SCAN single point, 8 runs (9 atoms): from 11 s (270 k-points, light settings) to 61 s (624 k-points, spin-polarised) on 4 vCPUs (AMD EPYC), summing to 5.1 min.", "r²SCAN single point, 6 runs (18 atoms, spin-polarised): from 18 s (135 k-points, light settings) to 68 s (312 k-points) on 16 vCPUs (AMD EPYC), summing to 3.6 min.", "r²SCAN relaxation, 2 runs (spin-polarised, 5 steps): 17 s (9 atoms, 250 k-points) and 53 s (18 atoms, 112 k-points) on 16 vCPUs (AMD EPYC).", "r²SCAN single point (9 atoms, 270 k-points, spin-polarised, light settings): 2.6 min on 4 vCPUs (AMD EPYC).", "r²SCAN single point with band energies (9 atoms, 624 k-points, bands at 128 k-points, spin-polarised): 29 s on 16 vCPUs (AMD EPYC).", "r²SCAN single point with density of states (9 atoms, 128 k-points, 1,024-point k-mesh for the density of states, spin-polarised): 18 s on 16 vCPUs (AMD EPYC).", "r²SCAN+SOC single point with density of states (9 atoms, 128 k-points, 1,024-point k-mesh for the density of states): 45 s on 16 vCPUs (AMD EPYC).", "Together these used 2.2 vCPU-hours."]}}